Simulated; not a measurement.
{"formula": "LaVO3", "space_group": "Imma", "property": "dielectric response", "method": {"name": "r²SCAN+U (U = 1 eV on V) finite displacements for the vibrations and the Born charges, by forces and Berry phases, and HSE06 perturbation theory for the electronic permittivity, at 0 K, in its magnetic order", "program": "dft", "known_error": "In our tests of this method on magnetic insulators in which HSE06 gave a value, most of them with a U, the electronic permittivity was typically 5% from the measured one (12 crystals, whose mean errors reached 10%), and the static one typically 7% (15, many measured at room temperature, whose mean errors reached 21%)."}, "notes": ["Perturbation theory here doesn't take r²SCAN with spin, so the electronic permittivity is HSE06's, on the same structure.", "The indices and the reflectance, at normal incidence, hold well below the gap and above the vibrations, and the polarisability is by Clausius and Mossotti's relation. A single permittivity is a mean over directions, and the single index and the reflectance follow from the mean electronic permittivity. The principal indices are listed lowest first, and the birefringence is their spread.", "Tensors have x along a and y in the plane of a and b, and a Born tensor is that of the atom at its site's listed position, with a row for each direction of the field. An element's sites are numbered in the structure's order.", "The listed frequencies are harmonic, at Γ and transverse, with each degenerate set given once, and a negative one is imaginary. Stability away from Γ wasn't calculated.", "The remaining notes are on the crystal's structure and ground state.", "In our tests on oxides, the gap in r²SCAN with a U missed measured ones by 0.5 eV on average, and was about as often too wide as too narrow.", "r²SCAN+U can choose the wrong magnetic order, or give one to a crystal that really has none.", "With a U, an order of the d orbitals can distort a crystal far more than it really does."], "caution": "Some of these results are doubtful; see the notes after them.", "values": {"static_permittivity": null, "electronic_permittivity": 5.15, "ionic_permittivity": null, "refractive_index": 2.27, "principal_refractive_indices": [2.187, 2.284, 2.334], "birefringence": 0.148, "reflectance_below_the_gap": 0.151, "electronic_polarisability_Å3_per_formula_unit": 8.39, "static_permittivity_tensor": null, "electronic_permittivity_tensor": [[5.21, 0, 0], [0, 4.78, 0], [0, 0, 5.45]], "born_charges_e": [{"site": "La", "mean": 4.35, "tensor": [[4.32, 0, 0], [0, 4.0, 0], [0, 0, 4.72]]}, {"site": "V", "mean": 3.63, "tensor": [[3.41, 0, 0], [0, 3.28, 0.36], [0, 0.4, 4.21]]}, {"site": "O1", "mean": -2.6, "tensor": [[-1.96, 0, 0], [0, -3.2, 0], [0, 0, -2.65]]}, {"site": "O2", "mean": -2.69, "tensor": [[-2.89, 0, -0.8], [0, -2.04, 0], [-0.6, 0, -3.14]]}], "infrared_active_frequencies_cm-1": [131, 165, 184, 255, 340, 343, 361, 366, 377, 401, 520, 540, 587], "permittivity_that_each_adds": null, "other_optical_frequencies_cm-1": [-430, 85, 95, 134, 145, 157, 293, 307, 347, 357, 419, 447, 528, 685], "highest_polar_longitudinal_frequency_cm-1": 734}, "structure": {"cell": {"a": 5.458, "b": 7.947, "c": 5.582}, "sites": [["La", "4e", 0, 0.25, 0.4954], ["V", "4a", 0, 0, 0], ["O", "4e", 0, 0.25, 0.9188], ["O", "8g", 0.25, 0.0452, 0.25]], "relaxed_in": "r²SCAN+U (U = 1 eV on V)", "starting_structure": "a calculated one from the Open Quantum Materials Database"}, "ground_state": {"method": "r²SCAN+U", "program": "dft", "energy_above_hull_meV_per_atom": 0, "magnetic_order": "antiferromagnetic"}, "notes_on_the_results": {"notes": ["The static permittivity is too unsure to count as a result. A vibration at Γ is imaginary, at 430i cm⁻¹, so in r²SCAN+U the crystal would distort, unless zero-point motion or heat holds it. The ions' response holds only at a minimum. Moving the atoms along the vibration at 430i cm⁻¹ would lower the space group to C2/m. As calculated, the static permittivity would be 29.6 along a, 20.2 along b and 22.9 along c, with a mean of 24.3.", "The lowest optical vibration's kinetic energy is 99% O, and the highest one's 100% O.", "By site, the lowest vibration's kinetic energy is 65% O1 and 34% O2.", "Where the gap without exact exchange is narrow or closed, as it is here, HSE06's electronic permittivity can be far off.", "The structure's symmetry forbids piezoelectricity.", "For comparison, the crystal was relaxed again and calculated wholly in PBEsol, with a U of 2.4 eV on V. Its volume there is 1.9% smaller. That gives a mean electronic permittivity of 7.18 and no firm static one, with the lowest vibration at 122i cm⁻¹. That relaxation, and any run in PBEsol with phonons or Berry phases, count in this record's times, but not in its values.", "The remaining notes are on the crystal's structure and ground state.", "The crystal's relaxation began in space group R-3c with 10 atoms in the primitive cell, and didn't keep that symmetry.", "The lowest calculated mixture of competing phases rests on the fitted energy of V, with which that metal's compounds are usually off by 0.1 eV for each of its atoms, and seldom by over 0.3. Alloys and other metal-rich compounds of V are left out in r²SCAN+U, and one of them might lower the mixture."]}, "run_times": {"this_property": ["r²SCAN+U finite-difference Γ-point phonons with their ground state (20 atoms, 96 k-points, spin-polarised): 19 min on 16 vCPUs (AMD EPYC).", "r²SCAN+U single point with Berry-phase polarisation, 12 runs (20 atoms, 245 k-points, spin-polarised): 95 s to 6.4 min each on 16 vCPUs (AMD EPYC), summing to 51 min.", "HSE06 single point (20 atoms, 36 k-points, spin-polarised): 4.6 min on 16 vCPUs (AMD EPYC).", "HSE06 DFPT permittivity and Born charges with their ground state (20 atoms, 36 k-points, spin-polarised): 18 min on 32 vCPUs (AMD EPYC).", "PBEsol+U single point, 4 runs (20 atoms, spin-polarised): from 12 s (24 k-points, light settings) to 16 s (36 k-points) on 4 vCPUs (AMD EPYC), summing to 56 s.", "PBEsol+U single point (20 atoms, 180 k-points, spin-polarised): 12 s on 16 vCPUs (AMD EPYC).", "PBEsol+U search for the lowest filling of the orbitals, 2 runs (20 atoms, 18 k-points, spin-polarised, light settings): 8 to 82 s each on 4 vCPUs (AMD EPYC).", "PBEsol+U relaxation (20 atoms, 36 k-points, spin-polarised, 6 steps): 12 s on 16 vCPUs (AMD EPYC).", "PBEsol+U single point with band energies, 3 runs (20 atoms, 180 k-points, spin-polarised): from 13 s (bands at 7 k-points) to 24 s (bands at 72 k-points) on 16 vCPUs (AMD EPYC), summing to 53 s.", "PBEsol+U DFPT Γ-point phonons, permittivity and Born charges with their ground state (20 atoms, 96 k-points, 384-point k-mesh for the field's response in a reduced basis, spin-polarised): 26 min on 16 vCPUs (AMD EPYC).", "Together these used 37 vCPU-hours."]}}